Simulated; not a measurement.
{"subject": "SiGe with Al on 3.12% of the Ge sites (7.3×10²⁰ cm⁻³)", "series": ["Dopants on 3.12% of the Ge sites of SiGe (7.3×10²⁰ cm⁻³)", "Al on Ge in SiGe"], "host": {"name": "SiGe", "space_group": "F-43m", "conventional_vectors_ang": {"a": [5.547, 0.0, 0.0], "b": [0.0, 5.547, 0.0], "c": [0.0, 0.0, 5.547]}, "about": "Its lattice was relaxed beforehand in our DFT code, with r²SCAN. It's an ordered model of an alloy whose real crystals are usually disordered.", "conduction_edge_at": "0.83 of the way from Γ to X", "valence_edge_at": "Γ"}, "cell": {"about": "One neutral dopant in a periodic cell with the undoped lattice, so the dopants form an ordered array, all of them substitutional, with no pairs, clusters or compensating defects. It doesn't show whether so much can be dissolved, or how much of it would be active in a real sample. In particular, one neutral dopant can't form a negative DX centre by taking another's electron.", "formula": "Ge31Si32Al", "nearest_dopants_apart_ang": 11.1, "vectors_ang": [[11.094, 0.0, 0.0], [0.0, 11.094, 0.0], [0.0, 0.0, 11.094]]}, "structure": {"method": "r²SCAN in VASP 6.6.1 (our patched build), on a k-mesh of 3×3×3, through Γ, with our own optimiser. PBEsol first relaxed 6 starts with no symmetry in a cell of 64 atoms: the dopant on its site, with its neighbours moved out or in, with a bond broken in either of two ways, and shaken. r²SCAN then relaxed the lowest few there, each with the symmetry that it nearly had, and the best once more with no symmetry and a bond stretched. A form with less symmetry is taken only if it's lower by about 0.03 eV. In r²SCAN, a dopant whose valence differs from the replaced atom's began with a moment, and unless one is given lost it, or was lower without it. A hybrid's own relaxation, which wasn't run, might trap a carrier that this leaves free.", "site": "Ge site, beside 4 Si", "point_group": "-43m", "keeps_the_site's_symmetry": true, "dopant's_move_ang": 0.0, "bonds_ang": ["Si 2.418", "Si 2.418", "Si 2.418", "Si 2.418"], "the_replaced_atom's_bonds_ang": ["Si 2.402", "Si 2.402", "Si 2.402", "Si 2.402"], "atoms_near_the_dopant_ang": ["Al 0.000 0.000 0.000", "Si -1.396 -1.396 1.396", "Si -1.396 1.396 -1.396", "Si 1.396 -1.396 -1.396", "Si 1.396 1.396 1.396", "Ge 0.014 2.777 2.777", "Ge -0.014 2.777 -2.777", "Ge -0.014 -2.777 2.777", "Ge 0.014 -2.777 -2.777", "Ge 2.777 0.014 2.777", "Ge 2.777 -0.014 -2.777", "Ge 2.777 2.777 0.014", "Ge 2.777 -2.777 -0.014", "Ge -2.777 -0.014 2.777", "Ge -2.777 0.014 -2.777", "Ge -2.777 2.777 -0.014", "Ge -2.777 -2.777 0.014"]}, "lattice_strain": {"method": "r²SCAN in VASP 6.6.1 (our patched build): the doped cell's stress, less the undoped cell's and corrected for the plane waves' cutoff and the forces left on its atoms, over the host's stiffness. This is the strain that would free the cell, to first order, averaged over the dopant's orientations. It includes the free carriers' own effect. The bands below are at the undoped lattice, and the gap's further change is the undoped host's under this strain, in r²SCAN.", "known_error": "Against measured lattices, for 17 dopants in Si, Ge, diamond, GaAs, GaSb and two oxides, the median error in the strain over the dopants' density was 0.25 Å³, or 9%, with every sign right, which passed our check. In those oxides, Nb's in SrTiO₃ was 1% too large, and Sn's in In₂O₃ 37% too small. It has no layered host.", "mean_linear_strain_percent": 0.086, "linear_strain_over_the_dopants'_density_ang3": 1.18, "gap's_further_change_eV": 0.004}, "bands": {"method": "Each method is a self-consistent run in VASP 6.6.1 (our patched build) on the structure above, with a Gaussian smearing of 0.08 eV and no spin–orbit coupling. Our own script unfolds its orbitals by projecting them on the host's Bloch states. A doped cell's band edge is where most of the weight of the host's edge state has gone, so the dopant's own states may lie in the gap beyond it. Where the dopant splits degenerate states, an edge or valley is the mean of those that fold onto one k-point of the cell. Changes are from the same cell with no dopant, and an edge's own shift is against the mean potential at the cores of the host's atoms beyond the dopant's neighbours. A share on an atom is that of the weight within all the atoms' spheres. Carriers count as free where over half of their orbital (or 35%, if that gives a whole number of them) lies on the host's few states nearest the edge, or nearly all on its nearest dozen, and the edge itself holds some. Two filled orbitals that share one such state evenly count as one. The plane waves reach 330 eV, with the PAW files Al_GW, Ge_GW and Si_GW. The undoped host's Fermi surface for that many carriers comes from fine k-meshes of its primitive cell, in the same method, at 0 K, and gives the rigid bands' values. The unfolded band's shift and slope at 4 pairs of k-points then give the values with the dopant, and those with the same carriers in a uniform background in its place. Those points lie away from the array's Bragg planes, on HSE06's surface for the nearest of 0.5, 1, 2 or 3 carriers in the cell. An ordered array also slows an orbital just by mixing in the host's states that it folds nearby, as a random alloy wouldn't. So the slope is divided by that which the same mixture of up to 14 of the nearest would have in the rigid bands. The Fermi level and the edges keep the array's repulsion between those states, except among nearly level ones, whose mean is taken. The optical mass is ne²/ε₀ωp², with ωp unscreened, so a measured plasma edge lies lower by about √ε∞. It has no enhancement by phonons. None of these functionals has the carriers' dynamical screening, which narrows a real doped crystal's gap, and only the hybrid has part of their exchange. The array folds host states near the valence edge onto each other, and the dopant's self-consistent potential mixes them. The scattering potential is the root-mean-square matrix element between those that first become nearly level, about 0.34 eV from the edge and 0.57 Å⁻¹ apart, times the cell's volume. Where a second band is nearly level at the same wavevector, the mean includes the element with it too, which may be zero by symmetry. In the Born approximation the rate of scattering between them goes as its square. It isn't a mobility, and says nothing of scattering between other states. It's left out where the dopant mixes them strongly with further levels.", "known_error": "The masses missed our check against measured plasma energies: for 10 pairs of host and dopant, HSE06's median error was 32%, and the meta-GGAs' 19 to 34%. In HSE06, Mo in In₂O₃ got no mass, and counts as a miss. P in Ge was within 1%, Sn in In₂O₃ about 10% too light, C in GaAs 45% too heavy, and Nb in SrTiO₃ 65% too light. Two labs' masses for Al in ZnO themselves differ by a factor of 1.8. The rise of the absorption edge, or of the Fermi level over the valence edge, missed our check: for 10 donors in oxides and GaN, HSE06's was always above the measured one, by a median of 0.24 eV, or 82%, and the meta-GGAs' by 0.23 to 0.29 eV. It had the right order in 39 of the 41 pairs of one lab's samples that differ by over 0.05 eV. The gap's narrowing by carriers missed our check: for Si in β-Ga₂O₃ and Zn in GaAs, HSE06 gave only about 12% of that inferred from measurements, and the meta-GGAs about 5%. In our tests on F in ZnO and Al in Si, a cutoff of 620 eV with finer grids moved the meta-GGAs' change of gap, Fermi level and mass by at most 1%. For Al in 54 atoms of Si, a finer k-mesh moved HSE06's by 3%, 1% and under 1%. The array's shape matters. For 147 dopants in two shapes of cell, scaled to one concentration, r²SCAN's change of gap differed by a median of 0.012 eV (28% of it), and for one in ten by over 0.04 eV, or more than its own size. Between two shapes of cell, for 120 donors and acceptors in r²SCAN, the dopant's effect on the Fermi level differed by a median of 0.006 eV (2% of its depth), and for one in ten by over 0.04 eV (9%). Its effect on the mass differed by under 4% of the mass for nine in ten.", "HSE06, a screened hybrid": {"k_mesh": "2×2×2, shifted off Γ", "spin": "It was run without spin.", "outcome": "Each dopant gives 1 free hole to the host's valence band, or 7.3×10²⁰ cm⁻³.", "undoped_gap_eV": 1.091, "gap_change_eV": -0.071, "conduction_edge": {"shift_eV": 0.046, "weight_kept_percent": 99, "on_the_dopant_percent": 0.7}, "valence_edge": {"shift_eV": 0.117, "weight_kept_percent": 97, "on_the_dopant_percent": 2.1}, "next_valleys": [{"band": "conduction", "at": "L", "from_the_edge_when_undoped_eV": 0.427, "change_eV": 0.025}], "free_holes": {"with_the_dopant": {"fermi_level_below_the_valence_edge_eV": 0.283, "fermi_level_below_the_conduction_edge_eV": 1.304, "optical_mass_in_electron_masses": 0.32, "unscreened_plasma_energy_eV": 1.78}, "undoped_in_a_uniform_background": {"gap_change_eV": -0.006, "fermi_level_below_the_valence_edge_eV": 0.295, "optical_mass_in_electron_masses": 0.316, "unscreened_plasma_energy_eV": 1.79}, "undoped_with_rigid_bands": {"fermi_level_below_the_valence_edge_eV": 0.291, "optical_mass_in_electron_masses": 0.318, "unscreened_plasma_energy_eV": 1.78, "states_at_the_fermi_level_per_eV_cm3": 4e+21}}, "band_at_the_fermi_surface": {"slope_over_the_undoped_band's": 0.99, "at_each_pair_of_k_points": [1.0, 1.0, 0.99, 0.99], "with_only_the_seven_nearest_put_down_to_the_array": 0.98, "with_the_array's_own_slowing": 0.96, "weight_kept_percent": 93, "on_the_dopant_percent": 2.6, "mostly_in_its_shell": "p", "on_the_replaced_atom_when_undoped_percent": 1.9}, "scattering_potential_for_holes_eV_ang3": 62.0}, "r²SCAN, a meta-GGA": {"k_mesh": "6×6×6, shifted off Γ", "spin": "It was run without spin.", "outcome": "Each dopant gives 1 free hole to the host's valence band, or 7.3×10²⁰ cm⁻³.", "undoped_gap_eV": 0.774, "gap_change_eV": -0.047, "conduction_edge": {"shift_eV": 0.048, "weight_kept_percent": 99, "on_the_dopant_percent": 0.7}, "valence_edge": {"shift_eV": 0.096, "weight_kept_percent": 97, "on_the_dopant_percent": 2.1}, "next_valleys": [{"band": "conduction", "at": "L", "from_the_edge_when_undoped_eV": 0.421, "change_eV": 0.025}], "free_holes": {"with_the_dopant": {"fermi_level_below_the_valence_edge_eV": 0.283, "fermi_level_below_the_conduction_edge_eV": 1.009, "optical_mass_in_electron_masses": 0.318, "unscreened_plasma_energy_eV": 1.78}, "undoped_in_a_uniform_background": {"gap_change_eV": 0.016, "fermi_level_below_the_valence_edge_eV": 0.295, "optical_mass_in_electron_masses": 0.313, "unscreened_plasma_energy_eV": 1.8}, "undoped_with_rigid_bands": {"fermi_level_below_the_valence_edge_eV": 0.296, "optical_mass_in_electron_masses": 0.312, "unscreened_plasma_energy_eV": 1.8, "states_at_the_fermi_level_per_eV_cm3": 4e+21}, "rigid_bands'_change_with_spin_orbit_coupling": {"fermi_level's_depth_eV": 0.055, "optical_mass_percent": 9}}, "band_at_the_fermi_surface": {"slope_over_the_undoped_band's": 0.98, "at_each_pair_of_k_points": [0.99, 0.99, 0.98, 0.98], "with_only_the_seven_nearest_put_down_to_the_array": 0.97, "with_the_array's_own_slowing": 0.95, "weight_kept_percent": 93, "on_the_dopant_percent": 2.7, "mostly_in_its_shell": "p", "on_the_replaced_atom_when_undoped_percent": 1.9}, "scattering_potential_for_holes_eV_ang3": 61.0}, "TASK, a meta-GGA made for band gaps": {"k_mesh": "6×6×6, shifted off Γ", "spin": "It was run without spin.", "outcome": "Each dopant gives 1 free hole to the host's valence band, or 7.3×10²⁰ cm⁻³.", "undoped_gap_eV": 1.105, "gap_change_eV": -0.058, "conduction_edge": {"shift_eV": 0.049, "weight_kept_percent": 99, "on_the_dopant_percent": 0.7}, "valence_edge": {"shift_eV": 0.108, "weight_kept_percent": 97, "on_the_dopant_percent": 2.0}, "next_valleys": [{"band": "conduction", "at": "L", "from_the_edge_when_undoped_eV": 0.541, "change_eV": 0.028}], "free_holes": {"with_the_dopant": {"fermi_level_below_the_valence_edge_eV": 0.315, "fermi_level_below_the_conduction_edge_eV": 1.362, "optical_mass_in_electron_masses": 0.294, "unscreened_plasma_energy_eV": 1.85}, "undoped_in_a_uniform_background": {"gap_change_eV": 0.018, "fermi_level_below_the_valence_edge_eV": 0.329, "optical_mass_in_electron_masses": 0.289, "unscreened_plasma_energy_eV": 1.87}, "undoped_with_rigid_bands": {"fermi_level_below_the_valence_edge_eV": 0.329, "optical_mass_in_electron_masses": 0.289, "unscreened_plasma_energy_eV": 1.87, "states_at_the_fermi_level_per_eV_cm3": 3.6e+21}}, "band_at_the_fermi_surface": {"slope_over_the_undoped_band's": 0.98, "at_each_pair_of_k_points": [0.99, 0.98, 0.98, 0.98], "with_only_the_seven_nearest_put_down_to_the_array": 0.97, "with_the_array's_own_slowing": 0.95, "weight_kept_percent": 93, "on_the_dopant_percent": 2.6, "mostly_in_its_shell": "p", "on_the_replaced_atom_when_undoped_percent": 1.9}, "scattering_potential_for_holes_eV_ang3": 68.0}, "LAK, a meta-GGA made for gaps and bonding": {"k_mesh": "6×6×6, shifted off Γ", "spin": "It was run without spin.", "outcome": "Each dopant gives 1 free hole to the host's valence band, or 7.3×10²⁰ cm⁻³.", "undoped_gap_eV": 1.112, "gap_change_eV": -0.05, "conduction_edge": {"shift_eV": 0.051, "weight_kept_percent": 99, "on_the_dopant_percent": 0.7}, "valence_edge": {"shift_eV": 0.102, "weight_kept_percent": 97, "on_the_dopant_percent": 2.2}, "next_valleys": [{"band": "conduction", "at": "L", "from_the_edge_when_undoped_eV": 0.451, "change_eV": 0.024}], "free_holes": {"with_the_dopant": {"fermi_level_below_the_valence_edge_eV": 0.276, "fermi_level_below_the_conduction_edge_eV": 1.337, "optical_mass_in_electron_masses": 0.335, "unscreened_plasma_energy_eV": 1.74}, "undoped_in_a_uniform_background": {"gap_change_eV": 0.015, "fermi_level_below_the_valence_edge_eV": 0.289, "optical_mass_in_electron_masses": 0.33, "unscreened_plasma_energy_eV": 1.75}, "undoped_with_rigid_bands": {"fermi_level_below_the_valence_edge_eV": 0.289, "optical_mass_in_electron_masses": 0.329, "unscreened_plasma_energy_eV": 1.75, "states_at_the_fermi_level_per_eV_cm3": 4.1e+21}}, "band_at_the_fermi_surface": {"slope_over_the_undoped_band's": 0.98, "at_each_pair_of_k_points": [0.99, 0.98, 0.98, 0.98], "with_only_the_seven_nearest_put_down_to_the_array": 0.97, "with_the_array's_own_slowing": 0.95, "weight_kept_percent": 92, "on_the_dopant_percent": 2.9, "mostly_in_its_shell": "p", "on_the_replaced_atom_when_undoped_percent": 1.8}, "scattering_potential_for_holes_eV_ang3": 64.0}, "agreement": "The methods agree on the number of free carriers. At the undoped lattice the gap narrows in HSE06, r²SCAN, TASK and LAK. Against the rigid bands', the optical mass changes by no more than 8% in HSE06, r²SCAN, TASK and LAK."}, "repeat_in_a_second_code": {"method": "This case was drawn to be run in PBEsol in both VASP and Quantum ESPRESSO 7.5 (PseudoDojo's norm-conserving potentials, at 90 Ry), on the same structure and k-points. That tests the programs and potentials, and not the functional or our unfolding, since both take VASP's weights. Nor are these strains predictions, as the atoms aren't at rest in PBEsol.", "gap_change_eV": {"VASP": -0.041, "Quantum ESPRESSO": -0.043, "difference_percent": -5}, "valence_band's_slope_over_the_undoped_one's": {"VASP": 0.985, "Quantum ESPRESSO": 0.984, "difference_percent": 0}, "scattering_potential_for_holes_eV_ang3": {"VASP": 56, "Quantum ESPRESSO": 57, "difference_percent": 2}, "linear_strain_over_the_dopants'_density_ang3": {"VASP": 0.93, "Quantum ESPRESSO": 1.08, "difference_percent": 16}}, "run_times": ["PBEsol bands of the doped cell in Quantum ESPRESSO (64 atoms): 1,529 s on 32 vCPUs (AMD EPYC).", "PBEsol bands of the undoped cell in Quantum ESPRESSO (64 atoms): 1,341 s on 32 vCPUs (AMD EPYC)."]}